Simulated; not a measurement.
{"formula": "K2Cd2PoO6", "space_group": "C2/m", "property": "relaxed structure and formation energy", "method": {"name": "r²SCAN", "program": "our DFT code", "known_error": "On oxides and halides in our tests, it missed measured formation enthalpies by 0.07 eV per atom and volumes by 1% on average."}, "notes": ["A learned potential took the relaxation's first steps, and DFT finished it. No distortion of lower symmetry was looked for, except any that an order of spins or orbitals brings, so the crystal may be unstable against one.", "The values with spin–orbit coupling rest on a further run, with no atom moved. All the others leave it out. In our tests on six compounds, our DFT code and VASP differed by 0.01 eV per atom on average in the coupling's effect on the formation energy.", "The hull is built from a list of measured and predicted phases of these elements, in the same method. Most of those were relaxed by a learned potential and then loosely by DFT, which in a few left the potential's cell as it was.", "Without spin–orbit coupling, which lowers free atoms of Tl, Pb, Bi and Po, the cohesive energy is too high.", "The density takes Po's mass number as 209.", "A label such as O1 counts that element's sites, in the structure's order.", "Our list of phases has no other structure of this formula, so none was compared.", "Nearly all the compounds of Po from which the hull is built are copies of like elements' compounds, so a missing competing phase is likelier than usual.", "Polonium has no stable isotope, so this crystal is radioactive.", "The gap of an oxide of Zn, Cd, In or tetravalent Sn in r²SCAN is often half the real one."], "values": {"formation_energy_eV_per_atom": -1.306, "energy_above_hull_meV_per_atom": 0, "cohesive_energy_eV_per_atom": 3.4, "band_gap_eV": 1.46, "gap_is_direct": false, "least_direct_gap_eV": 1.48, "density_g_per_cm3": 5.59, "volume_Å3_per_atom": 16.42, "magnetic_order": "none", "formation_energy_with_spin_orbit_eV_per_atom": -1.241, "band_gap_with_spin_orbit_eV": 1.49, "least_direct_gap_with_spin_orbit_eV": 1.5, "dimensions_of_bonding": 3, "is_polar": false, "nearest_neighbours_Å": {"Po–O": 2.07, "Cd–O": 2.32, "K–O": 2.73}, "neighbours": {"K": "6 O (2 at 2.73 and 4 at 2.77 Å)", "Cd": "6 O (4 at 2.32 and 2 at 2.39 Å) [CdO₆ octahedron, angles 75 to 101°]", "Po": "6 O at 2.07 Å [PoO₆ octahedron]", "O1": "1 Po at 2.07 Å, 2 Cd at 2.32 Å and 2 K at 2.73 Å", "O2": "1 Po at 2.07 Å, 2 Cd at 2.32 and 2.39 Å and 2 K at 2.77 Å"}, "shortest_distances_of_other_pairs_Å": {"Cd–Cd": 3.24, "K–K": 3.25, "Cd–Po": 3.33, "K–Cd": 3.62, "K–Po": 3.74}, "lowest_mixture_of_other_formulas": [{"formula": "K2PoO3", "space_group": "P2_1/c", "share_of_atoms": 0.409, "formation_energy_eV_per_atom": -1.494, "structure_is_by_analogy": true}, {"formula": "CdO", "space_group": "Fm-3m", "share_of_atoms": 0.227, "formation_energy_eV_per_atom": -1.257, "structure_is_from": "the Materials Project"}, {"formula": "Cd3PoO6", "space_group": "R-3", "share_of_atoms": 0.227, "formation_energy_eV_per_atom": -1.109, "structure_is_by_analogy": true}, {"formula": "KO2", "space_group": "P2_1/c", "share_of_atoms": 0.136, "formation_energy_eV_per_atom": -0.941, "structure_is_from": "the Materials Project"}], "energy_above_that_mixture_meV_per_atom": -29}, "structure": {"cell": {"a": 5.874, "b": 9.897, "c": 6.581, "beta": 109.2}, "sites": [["K", "4g", 0, 0.1793, 0], ["Cd", "4h", 0, 0.3365, 0.5], ["Po", "2c", 0, 0, 0.5], ["O", "4i", 0.2266, 0, 0.317], ["O", "8j", 0.2124, 0.1516, 0.6844]], "relaxed_in": "r²SCAN", "before_relaxation": {"source": "a guess, made by putting other elements into another crystal's structure, with its cell estimated from like compounds, by learned potentials and a fit to DFT's volumes", "space_group": "C2/m", "cell": {"a": 5.889, "b": 9.889, "c": 6.574, "beta": 109.12}, "sites": [["K", "4g", 0, 0.1801, 0], ["Cd", "4h", 0, 0.337, 0.5], ["Po", "2c", 0, 0, 0.5], ["O", "4i", 0.2281, 0, 0.3172], ["O", "8j", 0.2122, 0.1527, 0.6836]]}}, "notes_on_the_results": {"notes": ["Through its 6 O, Cd shares edges with 3 Cd and 3 Po. Through its 6 O, Po shares edges with 6 Cd. That count leaves out K.", "The formation energy is relative to bcc K, hcp Cd, simple cubic Po and O₂ molecules.", "The relaxed crystal is itself among the listed phases, one built by analogy with a form of K₂Cd₂TeO₆.", "No moments survive from a start with parallel spins.", "The band gap is indirect, from a point near k = (0.22, 1, −0.18) to Γ. The least direct gap lies at Γ. Here k is in the reciprocal axes of the conventional cell."]}, "run_times": {"relaxation_and_ground_state": ["The learned potential PET-MAD, first guess at the structure, which DFT may not use (11 atoms): 10 s on 4 vCPUs (Intel Xeon).", "Our DFT code, r²SCAN single point, 3 runs (11 atoms): from 9 s (32 k-points) to 36 s (63 k-points, spin-polarised) on 4 vCPUs (Intel Xeon), summing to 65 s.", "Our DFT code, r²SCAN relaxation (11 atoms, 63 k-points, 7 steps): 30 s on 4 vCPUs (AMD EPYC).", "Our DFT code, r²SCAN single point with band energies (11 atoms, 63 k-points, bands at 119 k-points): 9 s on 16 vCPUs (Intel Xeon).", "Our DFT code, r²SCAN single point with band energies, 2 runs (11 atoms, 63 k-points): 7 s (bands at 10 k-points) and 8 s (bands at 22 k-points) on 4 vCPUs (AMD EPYC).", "Our DFT code, r²SCAN+SOC single point with band energies (11 atoms, 32 k-points, bands at 10 k-points): 15 s on 16 vCPUs (Intel Xeon).", "Together these used 14 vCPU-minutes."]}}